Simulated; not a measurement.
{"formula": "KNa2AcBr6", "space_group": "R3", "property": "spin–orbit splittings at the band edges", "method": {"name": "r²SCAN with spin–orbit coupling", "program": "dft", "known_error": "In our tests on 11 semiconductors with no atom heavier than tellurium, r²SCAN's split-off energies were typically 5% under the measured ones (in Carrier and Wei, arXiv:cond-mat/0403409), while its gaps are usually too narrow, and its spin splittings have had only one test against measurement (Sakano et al., arXiv:1205.3005)."}, "notes": ["The bands, and so the gap, were made self-consistent with spin–orbit coupling, with no atom moved.", "Coordinates of k are in the reciprocal axes of the conventional cell.", "The remaining notes are on the crystal's structure and ground state.", "The gap of a halide in r²SCAN+rVV10 is typically 25 to 35% too narrow, by our tests.", "With spin–orbit coupling a gap in r²SCAN+rVV10 is usually too narrow, so it needn't be nearer the real one than the gap without."], "values": {"r²SCAN_gap_without_the_coupling_eV": 5.2, "r²SCAN_gap_with_the_coupling_eV": 5.07, "valence_top_at": "near k = (0, 0, 0.13)", "conduction_bottom_at": "Γ", "valence_spin_splitting_meV": 5, "conduction_spin_splitting_meV": 0, "conduction_spin_splitting_coefficient_α_eV_Å": 0.09}, "structure": {"cell": {"a": 7.643, "c": 20.312}, "sites": [["K", "3a", 0, 0, 0], ["Na", "3a", 0, 0, 0.2043], ["Na", "3a", 0, 0, 0.7113], ["Ac", "3a", 0, 0, 0.5128], ["Br", "9b", 0.0321, 0.3465, 0.7819], ["Br", "9b", 0.0675, 0.7193, 0.2805]], "relaxed_in": "r²SCAN+rVV10", "starting_structure": "a calculated one from the Alexandria database"}, "ground_state": {"method": "r²SCAN+rVV10", "program": "dft", "energy_above_hull_meV_per_atom": 70, "magnetic_order": "none"}, "notes_on_the_results": {"notes": ["Without the coupling, neither edge is a threefold level that lies clear of the other bands, so no split-off energy is given.", "Spins at the valence edge: the band's two branches lie 4.6 meV apart. The edge lies 0.039 Å⁻¹ from Γ, where time reversal makes them meet, and 1.1 meV higher than the band there. At Γ the level is fourfold, or nearly, so no one linear coefficient describes it. In the directions that were tried, a step of 0.004 Å⁻¹ parts the two levels nearest the gap as an α of up to 0.06 eV Å would, which doesn't count.", "Spins at the conduction edge: the band's two branches lie within 1 meV of each other. Near Γ they part by 2αk, with a linear coefficient α of 0.09 eV Å across [0 0 1] and next to nothing along it. The spins circle round the point at right angles to k, in Rashba's pattern. Their component along any one axis makes up at most 50% of their squared length, with each direction of k weighted by its splitting squared. Rashba's pattern makes up 99% of the spins' squared length, with the same weights."]}, "run_times": {"this_property": ["r²SCAN single point, 2 runs (10 atoms): 14 s (3×3×3 k-mesh) and 35 s (5×5×5 k-mesh) on 4 vCPUs (Intel Xeon).", "r²SCAN single point with band energies, 2 runs (10 atoms, 3×3×3 k-mesh): 42 s (bands at 25 k-points) and 43 s (bands at 51 k-points) on 4 vCPUs (Intel Xeon).", "r²SCAN+SOC single point with band energies (10 atoms, 3×3×3 k-mesh, with a search for the band edges over many further k-points): 1.8 min on 16 vCPUs (Intel Xeon).", "Together these used 38 vCPU-minutes."]}}